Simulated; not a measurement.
{"formula": "Hf3GeO8", "space_group": "P-43m", "property": "second-order optical susceptibility", "method": {"name": "r²SCAN perturbation theory to third order, for the electrons at low frequency with the ions held", "program": "The DFT code, with our own scripts for the figures over directions", "known_error": "In our tests on 17 crystals with gaps over 1.5 eV in r²SCAN, a main entry was typically 15% from the one measured with infrared light and at worst 3 times it, in NaNO₂, and small entries were far rougher."}, "notes": ["The response has local fields but no excitons, and keeps r²SCAN's own gap, which is about 4.9 eV on its k-mesh, though a mesh can miss the band edges.", "d is half of χ⁽²⁾, in Voigt's notation with x, y and z along a, b and c. Symmetry, and Kleinman's at low frequency, gives the entries that aren't listed, and all change sign in the inverted crystal.", "A powder's d is Kurtz and Perry's root mean square over orientations, which ignores phase matching. The largest d is a size, without its sign.", "Miller's ratio is the powder's d over the cube of the mean linear susceptibility.", "A direction in square brackets is a lattice vector's.", "The values leave out spin–orbit coupling.", "The remaining notes are on the crystal's structure and ground state.", "The gap in r²SCAN is typically 20 to 30% too narrow, by our tests."], "structure": {"cell": {"a": 5.036}, "sites": [["Hf", "3c", 0, 0.5, 0.5], ["Ge", "1a", 0, 0, 0], ["O", "4e", 0.2043, 0.2043, 0.2043], ["O", "4e", 0.6997, 0.6997, 0.6997]], "relaxed_in": "r²SCAN", "starting_structure": "a calculated one from the Alexandria database"}, "values": {"powder_d_pm_per_V": 2.35, "largest_d_with_pump_and_harmonic_polarised_alike_pm_per_V": 3.21, "light_polarised_for_that_d": "along [111]", "d_pm_per_V": {"d14": -2.78}, "refractive_index": 2.14, "miller_ratio_pm_per_V": 0.051}, "ground_state": {"method": "r²SCAN", "program": "dft", "energy_above_hull_meV_per_atom": 13, "magnetic_order": "none"}, "run_times": {"this_property": ["r²SCAN DFPT Raman tensors and χ⁽²⁾ with their ground state (12 atoms, 3×3×3 k-mesh, 4×4×4 k-mesh for the density and further k-points of its own for the field's response): 18 s on 16 vCPUs (AMD EPYC)."]}}